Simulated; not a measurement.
{"material": "amorphous Si₉₄La₆ oxide", "family": "silicate glasses and oxynitrides", "design": {"base": "Si", "second": "La", "second_percent": 6, "third": null, "third_percent": 0, "fourth": null, "fourth_percent": 0, "nitrogen": 0}, "nominal_atomic_percent": {"La": 2.02, "O": 66.33, "Si": 31.65}, "method": "One cell of this glass, which learned potentials quenched from the melt and DFT then relaxed. One cell's values scatter about the glass's. Springs kept the hot anions from pairing. So fast a quench leaves more disorder than a real glass has, and the composition may really crystallise or unmix. VASP then calculated the cells in r²SCAN+rVV10 at one k-point, without spin. A cell counts as relaxed if no force is over 0.15 eV/Å. A learned potential proposes how the ions follow a strain or a field, and directions in which it slides are pinned. That can leave one cell's modulus a fifth too high. The moduli are Voigt's averages, an upper bound. Neighbours are counted within 1.32 times the cation's usual distance to its three nearest anions, and their means are over the cations. The mean bond length averages each kind of bond's median. The formation energy is from the elements' crystals and molecules, whose runs had their own cutoff and k-meshes, with no correction. The electrons' responses are plain r²SCAN's. The spectrum is of independent electrons on a finer mesh, with the empty bands raised by HSE06's shift. Tauc's line is fitted where α is 30,000 to 200,000 per cm, and no gap is given where it ends well below the cells' lowest transitions. The index is at 633 nm, from ε∞ in a finite field, with that spectrum's dispersion.", "check_against_measurements": {"summary": "Against measurements on dense films and bulk glasses of oxides and oxynitrides, this method's mean error, and its root-mean-square error in a change, were: density 1% low and 5% (45 cases); Young's modulus 18% low and 21% (29 cases); index 1% high and 3% (34 cases); dielectric constant κ 3% low and 37% (76 cases); Tauc gap 13% low and 23% (31 cases, and 1 with no value). Over amorphous materials of all sorts, they were 1% high and 2% for 50 bond lengths, and 1% high and 13% for 53 coordination numbers. No formation energy or thermal conductivity was compared.", "properties": {"density": {"bar": "met", "least_change_taken_as_resolved": "12%"}, "Young's modulus": {"bar": "missed, with an error in a change of 21% (23% among films), against a bar of 11% and 64% for predicting no change", "least_change_taken_as_resolved": "26%"}, "refractive index": {"bar": "missed, with an error in a change of 4.1% among films, against a bar of 3.5% and 19% for predicting no change", "least_change_taken_as_resolved": "7%"}, "dielectric constant κ": {"bar": "missed, with an error in a change of 37% (45% among films), against a bar of 15% and 90% for predicting no change", "least_change_taken_as_resolved": "57%"}, "Tauc gap": {"bar": "missed, with an error in a change of 23%, against a bar of 9% and 39% for predicting no change", "least_change_taken_as_resolved": "26%"}, "mean bond length": {"bar": "missed, with an error in a change of 2.7% among films, against a bar of 2% and 22% for predicting no change", "least_change_taken_as_resolved": "4%"}, "mean coordination number": {"bar": "missed, with an error in a change of 13% (15% among films), against a bar of 10% and 69% for predicting no change", "least_change_taken_as_resolved": "17%"}}}, "atoms_in_the_cell": {"La": 2, "O": 67, "Si": 32}, "density_g_per_cm3": 2.415, "youngs_modulus_gpa": 58.826, "mean_coordination": 4.029, "mean_bond_length_angstrom": 1.669, "formation_energy_ev_per_atom": -2.998, "static_dielectric_constant": 4.404, "refractive_index": 1.486, "tauc_gap_ev": 7.005, "bulk_modulus_gpa": 36.491, "shear_modulus_gpa": 23.888, "electronic_dielectric_constant": 2.187, "hse06_gap_between_levels_at_gamma_ev": 6.027, "failures": [], "structure_from_the_learned_potential": {"cubic_cell_side_angstrom": 11.559, "positions_angstrom": {"La": [[10.535, 9.223, 9.238], [0.868, 4.866, 9.011]], "O": [[4.874, 1.659, 11.046], [4.487, 7.83, 10.343], [6.829, 5.227, 5.019], [7.524, 5.473, 7.559], [4.62, 3.096, 8.784], [10.927, 10.945, 10.53], [3.361, 9.944, 9.337], [3.479, 8.43, 2.687], [1.619, 6.653, 6.32], [10.783, 4.764, 11.268], [1.618, 9.163, 6.669], [11.476, 1.947, 10.259], [0.19, 4.9, 5.092], [5.221, 1.701, 2.111], [8.935, 6.318, 3.839], [9.318, 1.284, 0.045], [7.173, 0.167, 1.271], [8.484, 7.867, 7.919], [2.855, 5.051, 8.278], [0.959, 1.217, 3.259], [9.36, 1.057, 9.054], [5.033, 10.662, 2.501], [3.505, 7.835, 7.862], [2.289, 3.452, 2.726], [0.911, 7.428, 8.7], [1.581, 1.766, 0.777], [1.966, 3.365, 10.18], [1.524, 5.099, 0.863], [0.791, 11.333, 5.385], [6.82, 1.746, 9.4], [5.069, 4.854, 6.918], [9.595, 10.635, 1.406], [9.535, 5.935, 9.385], [8.123, 2.602, 7.363], [11.393, 3.362, 1.939], [4.836, 9.328, 4.741], [0.135, 10.281, 3.052], [9.193, 10.541, 3.993], [1.835, 6.474, 3.667], [9.07, 1.19, 5.383], [5.811, 6.086, 0.353], [11.189, 10.548, 7.622], [10.659, 3.182, 6.866], [3.913, 3.687, 0.755], [5.242, 5.484, 9.444], [8.802, 3.509, 9.793], [10.055, 5.831, 6.889], [4.236, 6.792, 4.565], [4.532, 0.552, 8.691], [2.157, 11.554, 7.588], [3.711, 5.783, 2.167], [9.061, 1.266, 2.708], [6.902, 0.433, 3.879], [6.473, 3.472, 0.582], [2.693, 10.736, 3.68], [8.298, 5.275, 0.175], [10.87, 5.982, 2.104], [2.279, 0.671, 10.11], [7.014, 5.212, 2.463], [9.173, 3.848, 5.165], [5.855, 9.058, 8.485], [6.028, 7.318, 6.324], [9.911, 8.395, 2.516], [6.61, 7.543, 3.783], [8.283, 9.711, 9.616], [7.042, 7.325, 9.988], [11.197, 7.335, 4.487]], "Si": [[5.217, 1.782, 9.466], [3.991, 9.817, 3.402], [1.488, 1.944, 10.711], [10.246, 6.998, 3.212], [10.309, 0.826, 10.367], [7.354, 8.604, 9.007], [10.129, 9.969, 2.772], [5.441, 7.829, 4.898], [10.429, 4.552, 5.932], [1.911, 7.787, 7.478], [9.218, 2.555, 6.198], [1.149, 2.397, 2.197], [8.855, 6.286, 7.923], [4.32, 8.702, 8.971], [6.333, 5.705, 6.474], [7.349, 6.083, 3.756], [9.287, 4.821, 10.571], [3.058, 11.48, 8.922], [2.866, 4.518, 1.633], [4.38, 4.626, 8.375], [5.619, 6.682, 10.434], [6.067, 0.349, 2.457], [8.261, 2.222, 8.936], [0.87, 6.387, 4.94], [8.775, 0.47, 1.299], [5.106, 2.604, 0.761], [8.534, 0.477, 4.039], [1.005, 10.666, 6.843], [1.164, 11.268, 3.834], [11.507, 4.806, 1.205], [3.323, 6.909, 3.245], [6.87, 5.0, 0.892]]}}, "structure_relaxed_by_dft": {"cubic_cell_side_angstrom": 11.563, "positions_angstrom": {"La": [[10.529, 9.234, 9.246], [0.89, 4.884, 9.056]], "O": [[4.879, 1.651, 11.058], [4.474, 7.813, 10.333], [6.841, 5.223, 5.025], [7.534, 5.462, 7.57], [4.595, 3.076, 8.797], [10.927, 10.958, 10.544], [3.36, 9.942, 9.338], [3.492, 8.432, 2.692], [1.609, 6.663, 6.311], [10.783, 4.769, 11.275], [1.621, 9.175, 6.661], [11.491, 1.955, 10.264], [0.178, 4.905, 5.069], [5.214, 1.706, 2.12], [8.942, 6.324, 3.84], [9.324, 1.303, 0.043], [7.173, 0.187, 1.276], [8.487, 7.865, 7.909], [2.853, 5.053, 8.251], [0.96, 1.213, 3.256], [9.371, 1.071, 9.054], [5.044, 10.668, 2.526], [3.501, 7.835, 7.85], [2.288, 3.457, 2.723], [0.904, 7.446, 8.692], [1.588, 1.759, 0.777], [1.987, 3.369, 10.202], [1.519, 5.1, 0.86], [0.791, 11.342, 5.388], [6.824, 1.761, 9.415], [5.088, 4.811, 6.924], [9.599, 10.66, 1.409], [9.544, 5.937, 9.384], [8.117, 2.615, 7.369], [11.396, 3.354, 1.936], [4.822, 9.32, 4.763], [0.139, 10.282, 3.052], [9.2, 10.554, 3.99], [1.836, 6.474, 3.66], [9.072, 1.194, 5.394], [5.812, 6.087, 0.345], [11.215, 10.572, 7.649], [10.656, 3.182, 6.864], [3.912, 3.684, 0.75], [5.225, 5.461, 9.449], [8.807, 3.518, 9.794], [10.062, 5.832, 6.884], [4.237, 6.779, 4.568], [4.551, 0.538, 8.699], [2.18, 11.56, 7.58], [3.713, 5.787, 2.158], [9.066, 1.281, 2.712], [6.908, 0.452, 3.884], [6.475, 3.472, 0.591], [2.693, 10.734, 3.687], [8.299, 5.28, 0.172], [10.876, 5.988, 2.102], [2.29, 0.675, 10.104], [7.012, 5.223, 2.465], [9.166, 3.854, 5.161], [5.85, 9.056, 8.483], [6.015, 7.297, 6.348], [9.913, 8.404, 2.504], [6.614, 7.545, 3.81], [8.279, 9.694, 9.633], [7.031, 7.301, 9.955], [11.2, 7.349, 4.483]], "Si": [[5.22, 1.775, 9.477], [3.995, 9.819, 3.417], [1.5, 1.943, 10.717], [10.247, 7.008, 3.207], [10.316, 0.841, 10.37], [7.35, 8.597, 8.999], [10.134, 9.979, 2.769], [5.436, 7.822, 4.921], [10.433, 4.553, 5.923], [1.907, 7.794, 7.464], [9.212, 2.564, 6.202], [1.153, 2.394, 2.197], [8.864, 6.284, 7.919], [4.315, 8.697, 8.965], [6.338, 5.685, 6.484], [7.355, 6.085, 3.762], [9.289, 4.826, 10.574], [3.071, 11.481, 8.92], [2.867, 4.521, 1.627], [4.373, 4.604, 8.371], [5.611, 6.668, 10.424], [6.068, 0.358, 2.467], [8.264, 2.23, 8.939], [0.866, 6.391, 4.93], [8.777, 0.489, 1.299], [5.107, 2.604, 0.766], [8.541, 0.487, 4.045], [1.015, 10.68, 6.845], [1.165, 11.271, 3.836], [11.506, 4.803, 1.208], [3.328, 6.907, 3.244], [6.871, 5.005, 0.894]]}}, "run_times": ["melt and quench on the learned potential PET-MAD-S 1.6, 6 runs (101 atoms): 3,214 to 5,083 s each on 4 vCPUs (AMD EPYC, Intel Xeon).", "r²SCAN+rVV10 relaxation in VASP, 6 runs (101 atoms): 247 to 769 s each on 16 vCPUs (AMD EPYC, Intel Xeon).", "r²SCAN response to a field in VASP, 4 runs (101 atoms): 1,118 to 2,507 s each on 16 vCPUs (AMD EPYC, Intel Xeon).", "r²SCAN+rVV10 force constants in VASP, 4 runs (101 atoms): 658 to 1,329 s each on 16 vCPUs (AMD EPYC, Intel Xeon).", "r²SCAN+rVV10 elastic constants in VASP, 6 runs (101 atoms): 720 to 1,443 s each on 16 vCPUs (AMD EPYC, Intel Xeon).", "HSE06 levels in VASP, 4 runs (101 atoms): 160 to 276 s each on 16 vCPUs (AMD EPYC, Intel Xeon).", "r²SCAN optical spectrum in VASP, 4 runs (101 atoms): 539 to 1,358 s each on 16 vCPUs (AMD EPYC, Intel Xeon).", "r²SCAN response to a field in VASP (again, by damped steps, as the Born charges had missed their sum rule), 2 runs (101 atoms): 1,248 to 1,991 s each on 16 vCPUs (AMD EPYC)."]}